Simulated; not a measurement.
{"step": "H in the O vacancy → the vacancy + H on a nearby anion, in a cell of charge +1", "site": "a vacancy of O", "place": "1.9 Å into the amorphous Al₂O₃ from interface 1, amorphous InGaZn₄O₇ under amorphous Al₂O₃", "stack": "amorphous Al₂O₃ on amorphous InGaZn₄O₇", "series": ["the reactions of one O vacancy (at O101, a vacancy of O) in a stack of amorphous Al₂O₃ on amorphous InGaZn₄O₇, by the reagent", "the step H in the O vacancy → the vacancy + H on a nearby anion, in a cell of charge +1, at the O vacancy of amorphous Al₂O₃ in a stack of amorphous Al₂O₃ on amorphous InGaZn₄O₇, by its depth at interface 1, amorphous InGaZn₄O₇ under amorphous Al₂O₃"], "model": "The clean cell has 273 atoms and is 11.0 × 11.0 Å in the plane. It repeats 14 Å of amorphous InGaZn₄O₇ and 11 Å of amorphous Al₂O₃, with no vacuum. The periodic stack has 14 Å of amorphous InGaZn₄O₇ and 11 Å of amorphous Al₂O₃, with two abrupt interfaces and no hydrogen. Both glasses were melted and quenched together, with walls to keep their cations from mixing, on the learned potential NEP89, and then annealed on the learned potential PET-MAD, while a restraint kept the layers from polarising along the normal. This one was chosen from 10 that r²SCAN relaxed, by their energies, gaps, built-in fields and odd coordinations. r²SCAN aged it by keeping whichever of 490 local disturbances lowered it, and relaxed its atoms and its period at a fixed area. The disorder of so small a cell leaves a built-in field of about 0.6 V/nm in the amorphous Al₂O₃, in r²SCAN. It is one model of many possible local structures.", "method": "Plane-wave PAW DFT in our DFT code, with waves that fade out about a cutoff of 510 eV and end at 561, the one k-point (¼, ¼, ¼) and 0.01 eV of Gaussian smearing. A model of springs sketched routes for this step, with its possible partners and the sides from which they meet. A learned potential followed those, and proposed 4 routes. The meta-GGA r²SCAN took a single point at each one's top, and relaxed the ends of the lowest 2, with all atoms free in a fixed lattice. It ran a climbing-image nudged elastic band of five inner images on 1 of them. The values in the screened hybrid HSE06 and the double range-separated hybrid HISS are single points on r²SCAN's structures. A charge's periodic images are removed by this study's own solution of Komsa and Pasquarello's model for layered dielectrics. A band edge is the bulk's in the same functional, lined up by the potential in its layer. Every functional's start, top and end were solved with a search for lower electronic states. This is one step at one site of one model, and another mechanism can be lower. The energies have no vibrations, tunnelling or temperature.", "known_errors": "Against 10 measured activation energies of H₂'s reaction with dangling bonds and of the H's loss, with zero-point terms, HSE06 was 0.35 eV off on average (16% of their size). That missed our marks, but beat predicting no change between like cases. The others' mean misses were: HISS 0.36 eV (17%), r²SCAN 0.39 eV (18%). At the Si and Ge of a channel, its barriers counted from H₂ in the gas were on average 0.33 eV too low (21%), and its energies to free an H atom 0.48 eV too high (18%). Some of the measured barriers count from H₂ dissolved in the oxide, which could move that first error by 0.1 eV (6%) either way. Those are all in Si, SiGe, SiC or SiO₂, and no other material's, passivant's or step's energy was checked. In 162 cases drawn at random, a wider search from another seed found a top over 0.1 eV lower in r²SCAN for 11, by up to 1.05 eV (65% of its barrier). In 124 cases, VASP's r²SCAN barrier on the same structures differed by 0.01 eV on average (0.9%).", "notes": ["In r²SCAN an atom over 5 Å away moves by over 0.4 Å between the ends, so the energies may include a change in the stack itself.", "The hybrids' values are single points on r²SCAN's path.", "In r²SCAN another route's end, with the products placed otherwise, lies 0.57 eV under this one's, so the barrier from there is that much higher.", "In HSE06, HISS and r²SCAN the top has an electron in the stack's own bands, or on atoms further from the site. Its energy then may depend on this thin cell, so no barrier or reaction energy uses it.", "In HSE06, HISS and r²SCAN the end has two electrons in the stack's own bands, or on atoms further from the site. Its energy then may depend on this thin cell, so no barrier or reaction energy uses it."], "conventions": "The reaction energy is the end's less the start's. Each is this route's own local minimum, with the reactants or the products side by side, and their lowest form can lie well under it. Atoms keep their numbers in the clean stack, but for added ones and the site's own H, which follow those, and z runs across the layers. Each near atom is given in one periodic image, so a bond may cross the cell's edge. An IAO charge is an atom's charge in our DFT code's intrinsic atomic orbitals. This thin cell's gap is wider than the bulk's, so it can hold a carrier on atoms that it would leave in a thick layer.", "bonds_in_r²SCAN": {"broken": ["Ga3–O77", "Ga9–O104", "Zn38–O269", "Al192–H274"], "formed": ["Zn38–O77", "Al176–O236", "O216–H274"]}, "paths": {"r²SCAN": {"note": "These energies are of the electronic state that the band followed. With the atoms unmoved, the search for lower states lowered the top by 0.41 eV. Only the start, top and end were searched.", "distance_along_it_angstrom": [0.0, 0.75, 1.53, 2.36, 2.85, 3.46, 4.03], "uncorrected_energy_eV": [0.0], "lengths_angstrom": {"Ga3–O77": [2.07, 2.24, 2.38, 2.43, 2.46, 2.51, 2.55], "Ga9–O104": [2.19, 2.47, 2.69, 2.7, 2.71, 2.73, 2.78], "Zn38–O77": [2.88, 2.3, 2.18, 2.14, 2.12, 2.1, 2.1], "Zn38–O269": [2.28, 2.94, 3.19, 3.24, 3.27, 3.34, 3.39], "Al144–H274": [2.31, 2.27, 2.23, 2.11, 2.24, 2.45, 2.47], "Al149–H274": [2.4, 2.38, 2.45, 2.21, 2.28, 2.43, 2.45], "Al176–O236": [2.6, 2.58, 2.54, 2.47, 2.36, 2.12, 2.03], "Al192–H274": [1.72, 1.75, 2.01, 2.82, 3.19, 3.48, 3.62], "O216–H274": [2.58, 2.55, 2.32, 1.44, 0.97, 0.97, 0.98]}}}, "hydrogen's_vibrations_in_r²SCAN": {"moving_atoms_with_all_others_held": ["H274"], "harmonic_modes_per_cm": {"start": [812, 910, 1467], "top": ["1193i", 782, 892], "end": [716, 1111, 3477]}, "zero_point_energy_to_add_eV": {"barrier": {"H": -0.094, "D": -0.066}, "reverse_barrier": {"H": -0.225, "D": -0.159}, "reaction_energy": {"H": 0.131, "D": 0.093}}}, "electrons_in_HSE06": {"gap of amorphous InGaZn₄O₇, eV": 2.47, "start": {"iao_charges": {"H274": -0.28, "Al192": 1.14, "Al144": 1.21, "Al146": 1.25, "Al149": 1.3, "O216": -0.91}, "localised orbitals over the valence edge of amorphous InGaZn₄O₇": [{"eV": -0.48, "spin": "both", "filling": 1.0, "largest_shares": {"H274": 0.22, "O216": 0.12, "O269": 0.05}}]}, "top": {"iao_charges": {"H274": 0.06, "Al192": 1.27, "Al144": 1.2, "Al146": 1.26, "Al149": 1.3, "O216": -0.8}, "hirshfeld_spins": {"H274": 0.29, "O216": 0.25, "Al192": 0.06, "In18": -0.06}}, "end": {"iao_charges": {"H274": 0.4, "Al192": 1.3, "Al144": 1.25, "Al146": 1.26, "Al149": 1.33, "O216": -0.74}}}, "ends_in_r²SCAN": {"start": [{"atom": "H274", "bonds_angstrom": {"Al192": 1.718}}, {"atom": "Al192", "bonds_angstrom": {"H274": 1.718, "O261": 1.771, "O234": 1.815, "O269": 1.822, "O87": 2.098}}, {"atom": "Al144", "bonds_angstrom": {"O216": 1.798, "O228": 1.844, "O222": 1.869, "O273": 1.885, "O255": 1.919}}, {"atom": "Al146", "bonds_angstrom": {"O245": 1.761, "O255": 1.778, "O269": 1.836, "O78": 1.849}, "bond_angles_degrees": [100.6, 103.3, 106.0, 107.3, 117.9, 119.7]}, {"atom": "Al149", "bonds_angstrom": {"O262": 1.769, "O232": 1.792, "O228": 1.804, "O216": 1.872, "O257": 2.09}}, {"atom": "O216", "bonds_angstrom": {"Al176": 1.755, "Al144": 1.798, "Al149": 1.872}, "bond_angles_degrees": [89.4, 126.6, 143.5]}], "end": [{"atom": "H274", "bonds_angstrom": {"O216": 0.975}}, {"atom": "Al192", "bonds_angstrom": {"O269": 1.714, "O261": 1.737, "O234": 1.8, "O87": 1.812}, "bond_angles_degrees": [89.5, 100.0, 112.8, 112.9, 116.4, 122.0]}, {"atom": "Al144", "bonds_angstrom": {"O222": 1.797, "O228": 1.806, "O273": 1.843, "O255": 1.876, "O216": 1.95}}, {"atom": "Al146", "bonds_angstrom": {"O245": 1.768, "O269": 1.781, "O255": 1.783, "O78": 1.822}, "bond_angles_degrees": [98.3, 104.4, 109.9, 110.5, 115.8, 117.9]}, {"atom": "Al149", "bonds_angstrom": {"O228": 1.76, "O262": 1.764, "O232": 1.767, "O257": 1.931, "O216": 2.131}}, {"atom": "O216", "bonds_angstrom": {"H274": 0.975, "Al144": 1.95, "Al176": 2.023, "Al149": 2.131}, "bond_angles_degrees": [83.9, 86.6, 97.4, 110.5, 127.3, 142.2]}]}, "near_atoms_in_r²SCAN_angstrom": {"start": {"H274": [-0.18, 0.65, -0.99], "O216": [1.27, -0.67, 0.68], "Al144": [1.33, -1.1, -1.06], "Al149": [1.83, 1.07, 0.25], "O273": [-0.23, -2.16, -0.96], "O262": [0.72, 1.78, 1.42], "Al186": [-1.97, -1.65, -1.1], "O261": [-2.67, -0.03, -0.67], "Al176": [0.76, -1.24, 2.26], "O228": [2.54, 0.28, -1.22], "Al192": [-1.73, 1.36, -1.22], "O207": [-0.6, -0.13, 2.85], "O256": [-0.64, -2.49, 1.7], "O255": [0.89, -0.88, -2.92], "O234": [-1.42, 2.8, -0.14], "O257": [1.43, 2.91, -0.65], "Al161": [0.18, 3.21, 0.61], "O269": [-1.43, 1.21, -3.01], "Al147": [0.29, 1.54, 3.12], "Al146": [0.25, 0.67, -3.51], "O104": [-2.18, -1.73, -2.82], "O232": [3.34, 1.09, 1.21], "O222": [2.86, -2.17, -1.06], "O229": [1.84, 0.16, 3.41], "O245": [1.28, 2.09, -3.37], "O199": [2.21, -2.3, 2.85], "Al168": [4.14, -0.64, -1.2], "Zn34": [2.49, -2.02, -3.42], "Zn38": [-3.11, -0.25, -3.45], "O236": [0.47, -1.67, 4.81], "Ga9": [-2.56, -3.46, -4.12], "O77": [-4.27, -2.74, -4.33], "Ga3": [-4.3, -1.74, -6.15]}, "top, those over 0.1 Å from the start": {"H274": [0.0, 0.0, 0.0], "O216": [1.13, -0.59, 0.66], "Al149": [1.86, 1.17, 0.22], "Al186": [-1.84, -1.49, -1.03], "O261": [-2.65, 0.08, -0.56], "Al192": [-2.01, 1.53, -1.26], "O269": [-1.17, 1.4, -2.77], "O104": [-1.94, -1.43, -2.75], "O222": [2.91, -2.15, -0.94], "Zn34": [2.45, -1.97, -3.54], "Zn38": [-3.48, -0.75, -3.49], "Ga9": [-2.58, -3.61, -4.21], "O77": [-4.19, -2.67, -4.1], "Ga3": [-4.31, -1.69, -6.32]}, "end, those over 0.1 Å from the start": {"H274": [0.13, -0.3, 0.87], "O216": [1.05, -0.6, 0.77], "Al149": [1.89, 1.27, 0.22], "O273": [-0.19, -2.1, -0.87], "Al186": [-1.9, -1.53, -1.07], "O261": [-2.5, 0.09, -0.48], "Al176": [0.79, -1.33, 2.64], "O228": [2.46, 0.29, -1.13], "Al192": [-2.09, 1.57, -1.29], "O256": [-0.62, -2.5, 1.8], "O255": [0.91, -0.8, -2.84], "Al161": [0.09, 3.24, 0.6], "O269": [-1.13, 1.43, -2.7], "O104": [-1.95, -1.38, -2.76], "O222": [2.9, -2.11, -0.85], "O245": [1.35, 2.16, -3.4], "O199": [2.32, -2.35, 2.91], "Zn34": [2.41, -1.94, -3.57], "Zn38": [-3.55, -0.81, -3.51], "O236": [0.39, -1.6, 4.61], "Ga9": [-2.6, -3.65, -4.23], "O77": [-4.21, -2.72, -4.05], "Ga3": [-4.33, -1.67, -6.37]}}, "run_times": ["r²SCAN relaxation in our DFT code (273 atoms): 41 s on 16 vCPUs (AMD EPYC).", "r²SCAN single point with a search for lower states in our DFT code, 4 runs (273 atoms): 156 to 577 s each on 16 vCPUs (AMD EPYC).", "sketches of the reaction's routes from a model of springs: 6 s on 2 vCPUs (AMD EPYC).", "searches for saddles and their ends with a learned potential, and not DFT (273 atoms): 38 s on one shared H100.", "r²SCAN single point in our DFT code, 4 runs (273 atoms): 62 to 68 s each on 16 vCPUs (AMD EPYC).", "r²SCAN relaxation of a reaction's end in our DFT code, 4 runs (273 atoms): 89 to 415 s each on 16 vCPUs (AMD EPYC).", "r²SCAN elastic band in our DFT code (273 atoms): 1,478 s on 16 vCPUs (AMD EPYC).", "HSE06 single point with a search for lower states in our DFT code, 3 runs (273 atoms): 41 to 50 s each on one H200.", "HSE06 single point with a search for lower states in our DFT code (273 atoms): 43 s on one H100.", "HISS single point with a search for lower states in our DFT code, 4 runs (273 atoms): 55 to 91 s each on one H200.", "r²SCAN displacements of hydrogen in our DFT code, 3 runs (273 atoms): 234 to 299 s each on 16 vCPUs (AMD EPYC)."]}